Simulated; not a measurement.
{"material": "amorphous SiO₂/largely crystalline HfO₂ with an oxide layer of 75% Te and 25% Sr", "family": "dipole layers between amorphous silica and largely crystalline hafnia", "design": {"dopant": "Sr", "codopant": "Te", "share": 75}, "added_cations_1e14_per_cm2": {"Sr": 1.81, "Te": 5.44}, "method": "Learned potentials made this structure. NEP89 quenched the two films, and PET-MAD relaxed them, and then, with every mass set to 25 u, melted the middle of the stack at 5000 K, held it at 3200 K for 4.5 ps, cooled it to 1400 K in 9 ps and then to 100 K, and relaxed it. r²SCAN at 500 eV (PAW, Γ point, dipole correction) then relaxed it for up to 12 steps, towards 0.12 eV/Å. Atoms tagged 0 stayed where the potentials put them, and those tagged 2 moved as one body. The undoped stacks' and crystalline oxides' values were calculated beforehand in the DFT code, with the same PAW files. A threshold shift is the vacuum step of a blank, which is the same stack with a layer of HfO₂, less this stack's.", "check_against_measurements": "This method missed its check: for six elements, differences between mean shifts were 0.32 V off, where 0.25 was allowed and predicting no change gives 0.44. That supports a large change's direction, and not its size. The other quantities are unchecked. Measured with Sr alone, in other stacks: the most negative of five caps of unknown dose (Kirsch et al., Applied Physics Letters, 2008), whose shifts were 0.25 to 0.6 V in size (Sivasubramani et al., VLSI Symposium 2007). No measured shift was compared for Te.", "limits": "There is no silicon channel, gate metal or fixed charge, and the layer was put at the interface by hand. The potentials have no explicit long-range electrostatics. PET-MAD's energies favour large dipoles more than r²SCAN's do, so it probably exaggerates differences between layers. The slab's free faces can set its gap. The melt's height is fixed by an assumed volume for each oxide, which the added thickness mostly repeats.", "note": "This is one small glass. Its step scatters from glass to glass by 0.6 to 1.2 V, depending on the layer, so only the mean of many is a prediction. A state's shares are as the DFT code divides it among the atoms, and another division would give other shares.", "zero_of_the_shifts": "The blank only adds HfO₂ to HfO₂, which should shift nothing, yet its vacuum step lies 0.26 ± 0.05 V from that of the stack with no layer, for an unknown cause. So the zero of these shifts is unsure by about that much, and those from the blank were mostly more negative than the measured ones.", "threshold_shift_of_all_cells_V": {"mean": -0.873, "standard_error": 0.079, "cells": 127, "mean_from_the_stack_with_no_layer": -0.61}, "r2SCAN": {"vacuum_step_hafnia_less_silica_eV": -1.037, "slab_gap_eV": 3.161, "highest_filled_state_shares": {"O": 0.71, "Si": 0.01, "Hf": 0.01, "Sr": 0.0, "Te": 0.27}, "lowest_empty_state_shares": {"O": 0.44, "Si": 0.03, "Hf": 0.01, "Sr": 0.0, "Te": 0.51}, "threshold_shift_V": 0.021, "largest_force_left_eV_per_angstrom": 0.117, "dopants": {"Sr": {"effective_coordination_number": 6.29, "oxygen_bond_angstrom": 2.607, "share_of_its_oxygens_on_Si": 0.17, "share_of_its_oxygens_on_Hf": 0.58}, "Te": {"effective_coordination_number": 3.21, "oxygen_bond_angstrom": 1.924, "share_of_its_oxygens_on_Si": 0.35, "share_of_its_oxygens_on_Hf": 0.24}}, "Si_O_Si_bridges": 44, "oxygens_on_one_Si": 9, "O_O_bonds": 0}, "structure_from_the_learned_potentials": {"cell_angstrom": [10.5, 10.5, 30.0], "elements": "O Si O O O Si Si Si Si O O Si O O O O Si O O O O O O Si O Si O O O O O Si O O O O Si O O Si O O Si O Si Si O O O Si Si Si Si O Si Si O Si O O O Si Si O O O O O O O O O O Hf O O O Hf Hf Hf O O O Hf O O O O Hf Hf Hf Hf O Hf Hf O O O O O Hf Hf O O O Hf Hf Hf O O O O O O O Hf O O O O O O O Hf O O Hf Hf Hf O O Hf O O O O Hf O O O O O O Hf O O O Sr O Te Te O Te O Te Sr O O O Te O O Te O O O", "tags": "1001110111111100000110001101011101111010101110000101000111010000011100012222111221212111111121221122212122212222111211122112121221112211221122121111111111111111111111", "positions_angstrom": [[4.551, 9.644, 12.094], [4.524, 10.298, 5.977], [1.972, 4.996, 6.523], [3.418, 0.118, 9.981], [1.232, 4.121, 10.245], [3.37, 3.202, 12.693], [3.104, 3.962, 7.094], [8.758, 5.979, 11.656], [5.633, 8.736, 11.282], [1.034, 8.433, 10.442], [8.281, 6.556, 15.965], [0.808, 9.031, 11.95], [1.905, 10.211, 12.112], [7.559, 2.958, 10.678], [4.598, 0.019, 7.615], [3.506, 0.895, 5.314], [0.924, 6.164, 6.989], [7.426, 4.479, 6.37], [9.435, 8.549, 8.687], [10.033, 2.444, 11.558], [7.195, 9.036, 11.532], [1.912, 10.171, 6.919], [0.801, 6.593, 8.558], [9.848, 1.529, 6.322], [8.292, 6.723, 13.026], [7.538, 2.644, 14.848], [3.828, 8.836, 5.753], [7.96, 0.906, 12.228], [4.62, 3.964, 6.426], [1.713, 3.539, 12.737], [2.995, 6.07, 10.685], [10.468, 7.602, 9.53], [3.237, 8.404, 8.272], [8.27, 3.088, 13.439], [0.1, 3.928, 15.548], [9.935, 4.187, 18.649], [3.372, 0.203, 11.62], [7.57, 10.186, 7.571], [10.082, 1.058, 14.795], [2.565, 8.672, 6.797], [9.772, 9.556, 12.03], [9.697, 3.078, 6.728], [8.445, 2.428, 11.961], [3.673, 3.54, 11.023], [4.753, 3.542, 15.468], [2.15, 1.126, 6.197], [9.974, 0.565, 7.635], [9.91, 5.659, 6.605], [6.497, 2.114, 6.958], [2.816, 4.507, 10.089], [7.138, 0.727, 6.387], [8.399, 10.109, 11.402], [8.919, 4.444, 7.076], [8.658, 4.427, 8.695], [4.135, 9.626, 8.9], [7.368, 4.248, 9.678], [5.356, 8.903, 9.698], [0.498, 3.751, 11.662], [6.092, 4.233, 8.573], [4.186, 4.849, 12.988], [2.488, 2.455, 7.093], [8.942, 10.105, 8.453], [6.124, 3.7, 7.029], [1.508, 7.546, 6.315], [8.492, 1.073, 5.542], [7.458, 5.435, 10.803], [8.644, 0.168, 9.916], [9.491, 6.949, 10.616], [3.309, 4.565, 8.559], [6.03, 0.002, 5.441], [0.724, 1.404, 5.464], [3.698, 2.958, 14.355], [3.548, 2.741, 22.868], [5.298, 3.858, 23.149], [0.051, 5.268, 22.667], [5.291, 5.228, 24.618], [5.339, 6.424, 20.931], [7.18, 0.239, 20.279], [6.982, 5.166, 20.516], [7.05, 1.275, 24.259], [7.048, 0.018, 22.677], [0.466, 9.755, 18.757], [1.797, 10.478, 24.631], [5.326, 2.748, 18.837], [7.045, 7.992, 22.86], [5.153, 9.301, 20.966], [1.697, 9.133, 21.062], [3.561, 1.727, 18.905], [1.917, 0.763, 18.22], [3.686, 0.332, 20.581], [0.06, 5.031, 20.35], [3.653, 6.076, 17.402], [3.536, 5.268, 22.667], [8.631, 2.661, 18.203], [8.801, 3.856, 23.152], [8.794, 5.231, 24.619], [2.077, 7.609, 17.233], [6.878, 1.429, 18.442], [8.803, 10.479, 24.629], [5.298, 10.479, 24.632], [5.295, 9.109, 23.159], [3.731, 5.206, 20.578], [3.545, 0.017, 22.675], [3.221, 9.707, 18.92], [0.05, 2.741, 22.87], [3.541, 6.52, 24.253], [1.798, 3.859, 23.156], [10.469, 0.067, 20.6], [0.05, 0.019, 22.671], [0.044, 7.993, 22.863], [5.302, 2.421, 24.678], [1.79, 7.672, 24.682], [8.797, 4.372, 21.077], [1.937, 4.848, 17.514], [9.01, 1.326, 19.875], [3.549, 1.272, 24.259], [4.392, 5.08, 15.879], [7.138, 3.879, 18.941], [8.255, 2.9, 16.28], [1.801, 2.421, 24.686], [5.296, 7.669, 24.681], [1.033, 7.989, 13.159], [5.03, 7.547, 17.593], [7.043, 6.522, 24.248], [3.285, 6.877, 19.521], [7.041, 5.267, 22.663], [5.578, 7.853, 19.49], [8.796, 9.109, 23.155], [0.05, 1.27, 24.259], [10.37, 8.67, 15.763], [1.334, 6.253, 15.117], [1.767, 8.173, 19.25], [7.052, 2.742, 22.865], [8.791, 7.671, 24.68], [6.818, 9.365, 18.919], [5.445, 1.337, 20.528], [1.794, 9.109, 23.156], [3.543, 7.992, 22.869], [1.858, 4.334, 20.918], [5.288, 3.893, 20.964], [1.795, 5.229, 24.629], [8.799, 2.422, 24.686], [8.762, 9.459, 21.006], [0.044, 6.523, 24.252], [7.2, 1.021, 14.841], [0.248, 6.847, 19.609], [0.334, 1.908, 17.418], [8.874, 8.06, 18.005], [4.939, 2.585, 16.781], [8.667, 10.088, 14.906], [1.011, 2.025, 15.573], [5.358, 7.19, 11.811], [3.648, 6.514, 12.408], [6.847, 8.637, 14.747], [0.353, 5.383, 16.673], [5.848, 10.37, 16.74], [4.377, 4.657, 18.704], [9.914, 4.903, 12.048], [6.216, 3.565, 14.748], [1.554, 8.165, 15.183], [3.629, 1.579, 12.36], [2.206, 0.504, 16.273], [7.092, 6.762, 14.59], [8.332, 10.057, 16.714], [7.329, 6.777, 19.438], [1.656, 1.143, 20.353]]}, "structure_after_r2SCAN": {"cell_angstrom": [10.5, 10.5, 30.0], "elements": "O Si O O O Si Si Si Si O O Si O O O O Si O O O O O O Si O Si O O O O O Si O O O O Si O O Si O O Si O Si Si O O O Si Si Si Si O Si Si O Si O O O Si Si O O O O O O O O O O Hf O O O Hf Hf Hf O O O Hf O O O O Hf Hf Hf Hf O Hf Hf O O O O O Hf Hf O O O Hf Hf Hf O O O O O O O Hf O O O O O O O Hf O O Hf Hf Hf O O Hf O O O O Hf O O O O O O Hf O O O Sr O Te Te O Te O Te Sr O O O Te O O Te O O O", "tags": "1001110111111100000110001101011101111010101110000101000111010000011100012222111221212111111121221122212122212222111211122112121221112211221122121111111111111111111111", "positions_angstrom": [[4.521, 9.58, 12.073], [4.524, 10.298, 5.977], [1.972, 4.996, 6.523], [3.393, 0.096, 9.969], [1.141, 4.054, 10.13], [3.266, 3.153, 12.603], [3.104, 3.962, 7.094], [8.749, 5.973, 11.633], [5.606, 8.68, 11.253], [1.031, 8.513, 10.354], [8.048, 6.46, 15.887], [0.778, 9.058, 11.869], [1.886, 10.218, 12.11], [7.465, 2.941, 10.606], [4.598, 0.019, 7.615], [3.506, 0.895, 5.314], [0.924, 6.164, 6.989], [7.426, 4.479, 6.37], [9.435, 8.549, 8.687], [9.924, 2.386, 11.448], [7.175, 8.959, 11.514], [1.912, 10.171, 6.919], [0.801, 6.593, 8.558], [9.848, 1.529, 6.322], [8.27, 6.687, 13.011], [7.345, 2.582, 14.676], [3.828, 8.836, 5.753], [7.838, 0.868, 12.148], [4.62, 3.964, 6.426], [1.606, 3.429, 12.609], [2.819, 6.031, 10.695], [10.47, 7.609, 9.518], [3.237, 8.404, 8.272], [8.14, 3.062, 13.322], [-0.102, 3.873, 15.277], [9.699, 4.145, 18.406], [3.364, 0.17, 11.606], [7.57, 10.186, 7.571], [9.865, 0.96, 14.583], [2.565, 8.672, 6.797], [9.748, 9.587, 11.978], [9.697, 3.078, 6.728], [8.342, 2.38, 11.867], [3.578, 3.497, 10.95], [4.588, 3.511, 15.312], [2.15, 1.126, 6.197], [9.974, 0.565, 7.635], [9.91, 5.659, 6.605], [6.497, 2.114, 6.958], [2.718, 4.485, 10.049], [7.138, 0.727, 6.387], [8.345, 10.071, 11.365], [8.919, 4.444, 7.076], [8.658, 4.427, 8.695], [4.135, 9.626, 8.9], [7.351, 4.261, 9.656], [5.373, 8.918, 9.67], [0.403, 3.681, 11.547], [6.092, 4.233, 8.573], [4.091, 4.799, 12.888], [2.488, 2.455, 7.093], [8.942, 10.105, 8.453], [6.124, 3.7, 7.029], [1.508, 7.546, 6.315], [8.492, 1.073, 5.542], [7.452, 5.451, 10.768], [8.597, 0.164, 9.896], [9.528, 6.954, 10.63], [3.309, 4.565, 8.559], [6.03, 0.002, 5.441], [0.724, 1.404, 5.464], [3.483, 2.936, 14.27], [3.268, 2.682, 22.607], [5.018, 3.799, 22.888], [-0.229, 5.209, 22.406], [5.011, 5.17, 24.357], [5.056, 6.365, 20.686], [6.917, 0.18, 20.039], [6.709, 5.118, 20.267], [6.771, 1.216, 23.998], [6.768, -0.041, 22.416], [0.214, 9.712, 18.495], [1.517, 10.419, 24.37], [5.086, 2.694, 18.649], [6.765, 7.933, 22.599], [4.876, 9.245, 20.719], [1.42, 9.074, 20.808], [3.307, 1.686, 18.676], [1.666, 0.734, 17.981], [3.42, 0.285, 20.336], [-0.211, 4.992, 20.107], [3.411, 6.012, 17.17], [3.256, 5.21, 22.407], [8.392, 2.613, 18.012], [8.521, 3.797, 22.891], [8.514, 5.172, 24.358], [1.835, 7.571, 17.012], [6.642, 1.37, 18.246], [8.523, 10.42, 24.368], [5.018, 10.42, 24.371], [5.015, 9.05, 22.898], [3.446, 5.152, 20.322], [3.265, -0.042, 22.414], [2.957, 9.662, 18.68], [-0.23, 2.682, 22.609], [3.261, 6.461, 23.992], [1.518, 3.8, 22.895], [10.207, -0.002, 20.345], [-0.23, -0.04, 22.41], [-0.236, 7.934, 22.602], [5.022, 2.362, 24.418], [1.51, 7.613, 24.422], [8.523, 4.317, 20.816], [1.712, 4.776, 17.253], [8.77, 1.28, 19.656], [3.269, 1.213, 23.998], [4.269, 5.063, 15.69], [6.886, 3.831, 18.702], [8.053, 2.852, 16.096], [1.521, 2.362, 24.425], [5.016, 7.61, 24.42], [0.975, 7.925, 12.99], [4.763, 7.502, 17.362], [6.763, 6.463, 23.987], [3.007, 6.819, 19.279], [6.761, 5.208, 22.402], [5.309, 7.798, 19.256], [8.516, 9.05, 22.894], [-0.23, 1.211, 23.998], [10.155, 8.566, 15.515], [1.236, 6.209, 14.923], [1.503, 8.126, 19.001], [6.772, 2.683, 22.604], [8.511, 7.612, 24.419], [6.54, 9.312, 18.677], [5.185, 1.276, 20.309], [1.514, 9.05, 22.895], [3.264, 7.933, 22.608], [1.578, 4.282, 20.665], [5.01, 3.835, 20.704], [1.515, 5.17, 24.368], [8.519, 2.363, 24.425], [8.495, 9.398, 20.741], [-0.236, 6.464, 23.992], [6.994, 0.964, 14.664], [-0.017, 6.803, 19.365], [0.126, 1.888, 17.148], [8.623, 8.005, 17.808], [4.762, 2.546, 16.605], [8.458, 10.035, 14.741], [0.801, 1.951, 15.309], [5.274, 7.12, 11.689], [3.581, 6.474, 12.366], [6.636, 8.516, 14.645], [0.143, 5.313, 16.396], [5.604, 10.294, 16.525], [4.124, 4.607, 18.466], [9.865, 4.848, 11.982], [6.023, 3.494, 14.543], [1.377, 8.124, 15.021], [3.672, 1.552, 12.307], [1.997, 0.469, 16.035], [6.935, 6.661, 14.465], [8.14, 10.042, 16.542], [7.062, 6.732, 19.213], [1.385, 1.092, 20.106]]}, "run_times": ["melt and quench of 2 cells with the learned potential PET-MAD, 64 runs (166 atoms): 2,461 to 4,590 s each on 4 vCPUs (AMD EPYC, Intel Xeon).", "r²SCAN relaxation, 128 runs (166 atoms): 135 to 1,340 s each on 16 vCPUs (AMD EPYC, Intel Xeon).", "HSE06 single point, 3 runs (166 atoms): 553 to 999 s each on 16 vCPUs (AMD EPYC, Intel Xeon)."]}